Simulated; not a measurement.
{"formula": "Ag4CdGe2S7", "space_group": "Cc", "property": "vacancy", "of": {"defect": "Ag vacancy", "site": ["Ag", "4a", 0.2182, 0.3148, 0.0744], "charge": 0}, "method": {"name": "r²SCAN supercell, relaxed in a fixed cell", "program": "dft", "known_error": "In 25 pure metals the vacancy's energy was 0.3 eV from the measured one on average and up to 1.1 eV off, and five vacancies other than O's in compounds with a gap were 0.2 to 1.1 eV too low; no alloy or metallic compound was checked, and of magnetic compounds only two oxides, whose O vacancies were 0.3 and 0.9 eV too high."}, "notes": ["It is in a supercell of 84 atoms that repeats every 10.6 Å.", "In the compound the chemical potential of Ag is at most its element's, and wherever it is lower, the vacancy costs less by as much.", "This functional tends to spread holes that may really be localised, with a distortion and a deep level, and no starting structure was made to localise one.", "Only the neutral defect was calculated, though in a crystal with a gap a charged one may cost less.", "An element's sites are numbered in the order in which the structure lists them.", "The remaining notes are on the crystal's structure and ground state.", "r²SCAN puts Cu's and Ag's filled d levels too high, so such a compound's gap is typically 0.6 to 1.1 eV too narrow, and can close."], "caution": "Some of these results are doubtful; see the notes after them.", "values": {"formation_energy_with_its_atom_put_in_its_element_eV": 0.93, "the_same_with_no_atom_moved_eV": 1.21, "element_as": "fcc Ag (space group Fm-3m)", "change_of_net_moment_muB": null}, "structure": {"cell": {"a": 17.568, "b": 6.834, "c": 10.588, "beta": 93.36}, "sites": [["Ag", "4a", 0, 0.1178, 0], ["Ag", "4a", 0.0683, 0.2998, 0.3547], ["Ag", "4a", 0.2182, 0.3148, 0.0744], ["Ag", "4a", 0.2752, 0.1703, 0.4543], ["Cd", "4a", 0.4275, 0.1697, 0.1657], ["Ge", "4a", 0.138, 0.1799, 0.711], ["Ge", "4a", 0.349, 0.3279, 0.7849], ["S", "4a", 0.046, 0.3245, 0.8143], ["S", "4a", 0.1098, 0.1252, 0.1656], ["S", "4a", 0.1636, 0.3421, 0.5412], ["S", "4a", 0.2445, 0.1722, 0.8571], ["S", "4a", 0.3185, 0.3591, 0.2557], ["S", "4a", 0.3895, 0.1852, 0.6127], ["S", "4a", 0.4398, 0.2917, 0.9379]], "relaxed_in": "r²SCAN", "starting_structure": "a calculated one from the Materials Project"}, "ground_state": {"method": "r²SCAN", "program": "dft", "energy_above_hull_meV_per_atom": 4, "magnetic_order": "none"}, "notes_on_the_results": {"notes": ["Of the sites that DFT relaxed, the cheapest is Ag3.", "Relaxing moves the nearest atoms: 4 S by 0.10 to 0.28 Å inwards. The distances that shorten by 0.4 Å or more, to under 3.6 Å, are 1 Ag–Ag from 3.83 to 3.23 Å and 2 S–S from 4.00 to 3.55 Å.", "It has no moment in this cell, where both spins share an odd number of electrons equally, though a lone vacancy would have at least one unpaired. The crystal's gap in r²SCAN is 1.15 eV, and the vacancy leaves 1.0 holes in the valence band or near it. Electrons or holes crowd the band of so small a cell, and an estimate of that, 0.07 eV, has been taken off the energy.", "A learned potential (PET-OMat) gave DFT its first guesses, and found no other low minimum by pushing the atoms around this vacancy. From the undistorted crystal, DFT reached the same energy. Also relaxed: Ag4, 0.03 eV higher (its largest move is S's 0.34 Å); Ag2, 0.11 eV higher (its largest move is S's 0.33 Å and its shortest new contact is Ag–Ag at 3.43 Å); Ag1, 0.15 eV higher (its largest move is S's 0.33 Å)."]}, "run_times": {"this_property": ["The learned potential PET-OMat, relaxations of a supercell with a vacancy (83 atoms, 4 defect positions): 3.4 min on 16 vCPUs (Intel Xeon).", "r²SCAN relaxation in a fixed cell, 9 runs (4 k-points): from 60 s to 75 s (both of those: 83 atoms, 6 steps) on 16 vCPUs (AMD EPYC), summing to 10 min.", "r²SCAN single point, 24 runs (83 atoms): from 21 s (4 k-points) to 84 s (8 k-points) on 16 vCPUs (AMD EPYC), summing to 23 min.", "r²SCAN single point, 2 runs (28 atoms): 31 s (12 k-points) and 52 s (24 k-points) on 4 vCPUs (AMD EPYC).", "Together these used 9.7 vCPU-hours.", "Its runs, timed or not, include those on the perfect crystal, but not any shared ones behind its element's energy."]}}